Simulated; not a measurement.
{"formula": "C15H17F2NO", "space_group": "P-1", "property": "relaxed structure and formation energy", "method": {"name": "r²SCAN+rVV10", "program": "dft", "known_error": "On molecular and organic crystals with hydrogen in our tests, none with a Hubbard U, it put 14 formation energies 0.1 eV per atom below their measured enthalpies, and made volumes 5% too small, on average. Its competing phases and elements may have used any of our builds. Put on one zero, their energies agreed within 0.13 meV per atom in nine of ten, but about one magnetic run in fifty ended in another state."}, "notes": ["The hull is built from a list of measured and predicted phases of these elements, in the same method. Most of those were relaxed by a learned potential and then loosely by DFT, which in a few left the potential's cell as it was.", "The formation energy leaves out zero-point energy, which matters with so much hydrogen.", "The cohesive energy is relative to free atoms, and not to free molecules.", "An organic compound can lie far above the hull and still keep, since its bonds change only over high barriers.", "The groups are judged by their atoms' distances, and leave out bonds to metals.", "A label such as C1 counts that element's sites, in the structure's order.", "The formation energy is relative to graphite, H₂ molecules, O₂ molecules, N₂ molecules and F₂ molecules.", "Our list of phases has no other structure of this formula, so none was compared.", "In a crystal of molecules, the gap in r²SCAN+rVV10 was typically 35 to 45% narrower than by G₀W₀ in our tests."], "values": {"formation_energy_eV_per_atom": -0.164, "energy_above_hull_meV_per_atom": 278, "cohesive_energy_eV_per_atom": 4.74, "band_gap_eV": 3.57, "gap_is_direct": false, "least_direct_gap_eV": 3.77, "density_g_per_cm3": 1.45, "volume_Å3_per_atom": 8.45, "magnetic_order": "none", "covalent_groups_of_non_metals_per_formula_unit": {"C15H17F2NO": 1}, "dimensions_of_bonding": 0, "is_polar": false, "nearest_neighbours_Å": {"C–H": 1.08, "C–F": 1.36, "C–C": 1.39, "C–N": 1.45, "C–O": 1.45}, "neighbours": {"C1, C2, C3, C4 and C7": "1 H at 1.08 to 1.09 Å and 2 C at 1.39 to 1.40 Å (C–C–C 119 to 121°)", "C5": "3 C (1 at 1.39, 1 at 1.40 and 1 at 1.51 Å)", "C6 and C10": "2 H at 1.09 Å (110 to 111° apart), 1 O at 1.45 Å and 1 C at 1.54 to 1.56 Å (O–C–C 91 to 92°)", "C8": "2 F at 1.36 Å and 2 C at 1.47 Å", "C9 and C14": "2 H at 1.09 to 1.10 Å (107° apart), 1 N at 1.45 to 1.47 Å and 1 C at 1.51 to 1.53 Å (N–C–C 106 to 112°)", "C11": "1 N at 1.46 Å and 3 C (1 at 1.51, 1 at 1.54 and 1 at 1.56 Å)", "C12 and C15": "2 H at 1.08 to 1.10 Å (107 to 116° apart) and 2 C at 1.47 to 1.53 Å (C–C–C 59 to 103°)", "C13": "4 C (1 at 1.47, 2 at 1.51 and 1 at 1.53 Å)", "H1, H2, H3, H4, H5, H6, H7, H8, H9, H10, H11, H12, H13, H14, H15, H16 and H17": "1 C at 1.08 to 1.10 Å", "O": "2 C at 1.45 Å (91° apart)", "N": "3 C (1 at 1.45, 1 at 1.46 and 1 at 1.47 Å)", "F1 and F2": "1 C at 1.36 Å"}, "lowest_mixture_of_other_formulas": [{"formula": "CH4", "space_group": "I-43m", "share_of_atoms": 0.347, "formation_energy_eV_per_atom": -0.258, "structure_is_from": "the Materials Project"}, {"formula": "C", "share_of_atoms": 0.347}, {"formula": "NH4HF2", "space_group": "Pmna", "share_of_atoms": 0.222, "formation_energy_eV_per_atom": -1.183, "structure_is_from": "the Materials Project"}, {"formula": "H2O", "space_group": "R-3", "share_of_atoms": 0.083, "formation_energy_eV_per_atom": -1.067, "structure_is_from": "the Materials Project"}], "energy_above_that_mixture_meV_per_atom": 278}, "structure": {"cell": {"a": 5.501, "b": 10.303, "c": 11.332, "alpha": 75.88, "beta": 91.13, "gamma": 78.47}, "sites": [["C", "2i", -0.0073, 0.2553, 0.0359], ["C", "2i", 0.0146, 0.7707, 0.7466], ["C", "2i", 0.1066, 0.7924, 0.8539], ["C", "2i", 0.1799, 0.2977, 0.2495], ["C", "2i", 0.1871, 0.3249, 0.0311], ["C", "2i", 0.2718, 0.4572, 0.631], ["C", "2i", 0.2799, 0.3446, 0.1392], ["C", "2i", 0.3004, 0.1543, 0.5965], ["C", "2i", 0.301, 0.3762, 0.9132], ["C", "2i", 0.3642, 0.6006, 0.2934], ["C", "2i", 0.4164, 0.3231, 0.7167], ["C", "2i", 0.4134, 0.9147, 0.2036], ["C", "2i", 0.4697, 0.1891, 0.6807], ["C", "2i", 0.4507, 0.1419, 0.896], ["C", "2i", 0.4551, 0.8252, 0.4456], ["H", "2i", 0.0758, 0.7635, 0.0475], ["H", "2i", 0.0929, 0.8075, 0.661], ["H", "2i", 0.098, 0.5042, 0.6628], ["H", "2i", 0.1903, 0.4762, 0.8634], ["H", "2i", 0.2563, 0.8472, 0.8509], ["H", "2i", 0.257, 0.3139, 0.332], ["H", "2i", 0.2444, 0.4534, 0.5363], ["H", "2i", 0.2242, 0.6346, 0.3528], ["H", "2i", 0.2145, 0.915, 0.1957], ["H", "2i", 0.2723, 0.5938, 0.2094], ["H", "2i", 0.3165, 0.9152, 0.4485], ["H", "2i", 0.3175, 0.0815, 0.9369], ["H", "2i", 0.4183, 0.8582, 0.0298], ["H", "2i", 0.4358, 0.3947, 0.1383], ["H", "2i", 0.4504, 0.7319, 0.5145], ["H", "2i", 0.486, 0.3923, 0.9375], ["H", "2i", 0.4296, 0.019, 0.2016], ["O", "2i", 0.4704, 0.5275, 0.6452], ["N", "2i", 0.3168, 0.2821, 0.8353], ["F", "2i", 0.0899, 0.2458, 0.5431], ["F", "2i", 0.2475, 0.0276, 0.6227]], "relaxed_in": "r²SCAN+rVV10", "before_relaxation": {"source": "a measured one from the Crystallography Open Database", "space_group": "P-1", "cell": {"a": 5.776, "b": 10.385, "c": 11.576, "alpha": 76.49, "beta": 89.62, "gamma": 78.57}, "sites": [["C", "2i", 0.0042, 0.2588, 0.0317], ["C", "2i", 0.0086, 0.7694, 0.7569], ["C", "2i", 0.0964, 0.7871, 0.8615], ["C", "2i", 0.1798, 0.2943, 0.2404], ["C", "2i", 0.1934, 0.3234, 0.0275], ["C", "2i", 0.2787, 0.4579, 0.6381], ["C", "2i", 0.28, 0.3399, 0.1336], ["C", "2i", 0.2919, 0.1648, 0.5916], ["C", "2i", 0.3052, 0.375, 0.9117], ["C", "2i", 0.3758, 0.603, 0.2954], ["C", "2i", 0.4125, 0.3238, 0.7159], ["C", "2i", 0.4428, 0.9146, 0.2144], ["C", "2i", 0.4531, 0.1927, 0.6757], ["C", "2i", 0.4634, 0.1466, 0.8875], ["C", "2i", 0.4746, 0.8177, 0.4501], ["H", "2i", 0.0573, 0.7542, 0.0397], ["H", "2i", 0.0777, 0.8008, 0.6836], ["H", "2i", 0.1314, 0.4959, 0.673], ["H", "2i", 0.2099, 0.4638, 0.8703], ["H", "2i", 0.2262, 0.831, 0.8602], ["H", "2i", 0.2411, 0.3069, 0.3121], ["H", "2i", 0.2473, 0.4535, 0.5553], ["H", "2i", 0.2539, 0.6347, 0.3486], ["H", "2i", 0.2678, 0.9323, 0.2129], ["H", "2i", 0.3031, 0.6044, 0.2178], ["H", "2i", 0.3595, 0.8991, 0.4585], ["H", "2i", 0.3648, 0.0895, 0.9375], ["H", "2i", 0.4043, 0.8458, 0.0622], ["H", "2i", 0.4104, 0.3834, 0.1328], ["H", "2i", 0.4635, 0.7333, 0.5089], ["H", "2i", 0.4656, 0.3879, 0.9288], ["H", "2i", 0.4962, 0.0002, 0.2111], ["O", "2i", 0.4713, 0.5247, 0.6502], ["N", "2i", 0.3213, 0.2812, 0.8339], ["F", "2i", 0.0961, 0.2571, 0.5436], ["F", "2i", 0.2342, 0.0415, 0.6123]]}}, "measured": ["Measured at 180 K: a = 5.776 Å, b = 10.385 Å, c = 11.576 Å, α = 76.49°, β = 89.62° and γ = 78.57° (Journal of the American Chemical Society, 2019; COD 4127277). The relaxed volume is 7.9% smaller. In the measured cell, the relaxed fractional coordinates put every atom but H within 0.22 Å of its measured place, and every H within 0.46 Å. A measured place of H is often rough, above all where it was found with X-rays, which hardly see H and put it too near the atom that it is bonded to."], "notes_on_the_results": {"notes": ["DFT reaches this structure both by itself and after a learned potential has taken the relaxation's first steps. No distortion of lower symmetry was looked for, except any that an order of spins or orbitals brings, so the crystal may be unstable against one.", "Its volume ends 8% smaller than in the measured structure from which it began. The calculation leaves out thermal and zero-point expansion.", "The strongest bonds, judged by their lengths, form separate C₁₅H₁₇ONF₂ groups, and the shortest contact between those is H–H at 2.23 Å. Between atoms other than H it is C–F at 3.20 Å.", "No moments survive from a start with parallel spins.", "The band gap is indirect, from the zone-boundary point k = (0, 0.5, 0.5) to the zone-boundary point k = (0.5, 0, −0.5). The least direct gap lies at the zone-boundary point k = (0.5, 0.5, 0.5). Here k is in the reciprocal axes of the conventional cell."]}, "run_times": {"relaxation_and_ground_state": ["The learned potential PET-MAD, first guess at the structure, which DFT may not use (72 atoms): 56 s on 4 vCPUs (AMD EPYC).", "r²SCAN+rVV10 single point, 2 runs (72 atoms, 16 k-points, spin-polarised): 9 to 49 s each on 16 vCPUs.", "r²SCAN+rVV10 relaxation, 5 runs (72 atoms): from 12 s (16 k-points, 2 steps) to 88 s (16 k-points, 16 steps) on 16 vCPUs, summing to 3.0 min.", "r²SCAN+rVV10 single point with band energies, 2 runs (72 atoms, 16 k-points): 10 s (bands at 36 k-points) and 38 s (bands at 82 k-points) on 16 vCPUs.", "Together these used 81 vCPU-minutes."]}}